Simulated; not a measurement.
{"formula": "TiCo3", "space_group": "Pm-3m", "property": "surface energy and work function", "of": {"face": "(1 1 0)", "terminations": ["TiCo, with 2 Co at 1.27 Å beneath it as cut", "2 Co, with TiCo at 1.27 Å beneath it as cut"]}, "method": {"name": "r²SCAN on a slab", "program": "dft", "known_error": "In our r²SCAN tests on four faces of Fe and Ni, work functions were 0.25 to 1.0 eV too low, and Fe's mean surface energy matched measurement; other magnets' are untested."}, "notes": ["The slab was started in the crystal's magnetic order, and no other was tried at the face.", "The surface stress is rough: in our test on one face of a metal, it went from 0.8 to 1.9 N/m with the mesh and the thickness.", "The moments are sizes, for each element's outermost atoms, however deep those lie. Each is within a sphere whose radius is about 0.4 of its atom's shortest bond, so a change in that bond at the face changes the value by that alone.", "The cut breaks 33.0 Co–Co (2.54 Å) and 33.0 Ti–Co (2.54 Å) bonds per nm², for the two new faces together.", "The slab's two sides differ, so its energy and stress are their means, and any pair of numbers is in the order of the terminations.", "The slab is bare and stoichiometric. A learned potential (PET-OMat) chose its cut and starting positions, from which r²SCAN relaxed it, with its middle held. A reconstruction may have been missed, and no other thickness was tried.", "The remaining notes are on the crystal's structure and ground state.", "r²SCAN puts the magnetic metals Cr, Fe and Co too low in energy beside many of their compounds, so one that has been made can seem unstable, most of all where that element is among its competing phases.", "r²SCAN can give a metal moments that are too large, or that the real one lacks, and can choose the wrong order."], "caution": "The crystal's structure or ground state is in some doubt; see the notes after the results.", "values": {"mean_surface_energy_J_per_m2": 2.69, "work_function_eV": [3.72, 4.63], "mean_tensile_surface_stress_averaged_over_directions_N_per_m": 0.9, "outer_atoms_move_out_from_slab_middle_A": [{"Ti": -0.09, "Co": -0.18}, {"Co": -0.15}], "moment_within_spheres_of_topmost_atoms_μB": [{"Ti": 0.79, "Co": 1.5}, {"Ti": 0.7, "Co": 1.77}], "their_moment_within_spheres_in_the_crystal_μB": [{"Ti": 0.64, "Co": 1.33}, {"Ti": 0.64, "Co": 1.33}]}, "structure": {"cell": {"a": 3.587}, "sites": [["Ti", "1a", 0, 0, 0], ["Co", "3c", 0, 0.5, 0.5]], "relaxed_in": "r²SCAN", "starting_structure": "a measured one from the Crystallography Open Database", "slab": {"atoms": 20, "thickness_A": 12.7, "surface_cell": {"a": 3.59, "b": 5.07, "gamma": 90.0}}}, "ground_state": {"method": "r²SCAN", "program": "dft", "energy_above_hull_meV_per_atom": 44, "magnetic_order": "ferrimagnetic"}, "notes_on_the_results": {"notes": ["Another cut of this face gives 2.73 J/m².", "The remaining notes are on the crystal's structure and ground state.", "Learned potentials relaxed some other structures of this formula and put them higher, and DFT didn't calculate them, so one may still be lower."]}, "run_times": {"this_property": ["The learned potential PET-OMat, first guess at the structure, which DFT may not use (4 atoms): 16 s on 4 vCPUs (Intel Xeon).", "The learned potential PET-OMat, screening and relaxations of candidate slabs, 3 runs (at most 96 atoms): from 22 s (1 face) to 78 s (8 faces) on 16 vCPUs (Intel Xeon), summing to 2.1 min.", "r²SCAN relaxation in a fixed cell, 4 runs (spin-polarised, cell with vacuum): from 77 s (12 atoms, 121 k-points, 4 steps) to 22 min (40 atoms, 48 k-points, 6 steps) on 16 vCPUs (AMD EPYC), summing to 32 min.", "r²SCAN single point, 5 runs (spin-polarised): from 49 s (20 atoms, 121 k-points, cell with vacuum) to 12 min (40 atoms, 88 k-points, cell with vacuum) on 16 vCPUs (AMD EPYC), summing to 22 min.", "r²SCAN single point, 3 runs (4 atoms, spin-polarised): from 68 s (4,864 k-points) to 2.7 min (3,872 k-points) on 4 vCPUs (AMD EPYC), summing to 6.1 min.", "Together these used 15 vCPU-hours.", "These runs were for 4 cuts of its faces together."]}}